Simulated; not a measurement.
{"formula": "Ru4Al3Si", "space_group": "P4/mmm", "property": "orbital make-up of the electronic states", "method": {"name": "r²SCAN, with Löwdin's projections of the states", "program": "our DFT code", "known_error": "In our tests on 61 crystals, our DFT code and VASP agreed within 0.05 eV on a centre and 1 point on a share nine times in ten, but another choice of orbitals often changes a share by 10 to 60% of itself, and typically moves a centre by 0.1 eV, or by 0.3 for an early metal's d and 0.7 for a metal's p."}, "notes": ["Our DFT code projects the states on free atoms' orbitals, made orthogonal by Löwdin's method, and our own script averages over energy, so counts and shares are approximate.", "A shell's centre is the mean energy of the middle 80% of its filled states, over all its element's atoms, and its marks are the means around their 10% and 90% points. Its count includes its share of the bonds, so a formally empty shell has one too.", "Energies are from the Fermi level, and states are counted down to −12 eV, or −17 for Al 3p and Si 3p. A shell may have gaps between its marks, so its centre is a mean and needn't be a level. Weight in a distant band can pull a mark far out, and the centre too.", "Densities of states are of both spins, and are converged to about 5%, except beside narrow peaks and in dips. Those at the Fermi level are averaged over about 0.1 eV, so beside a steep edge they take in its tail.", "The rest of the states lies in shells that aren't named, such as most elements' outer s, or in no orbital, as between the atoms. Most metals' empty p shells aren't projected on, so their neighbours' counts and shares take in part of that weight."], "values": {"filled_shells": {"Ru 4d": {"electrons_per_atom": 7.6, "centre_eV": -2.34, "lower_mark_eV": -5.3, "upper_mark_eV": -0.5}, "Al 3p": {"electrons_per_atom": 2.0, "centre_eV": -3.83, "lower_mark_eV": -7.3, "upper_mark_eV": -1.0}, "Si 3p": {"electrons_per_atom": 2.5, "centre_eV": -4.69, "lower_mark_eV": -7.9, "upper_mark_eV": -1.6}}, "states_at_the_fermi_level_per_eV_per_atom": 0.62, "mean_states_per_eV_per_atom_in_ranges_from_the_fermi_level": {"−1.5 to 0 eV": 1.09, "−0.3 to 0 eV": 0.7, "0 to 0.3 eV": 0.48, "0 to 1.5 eV": 0.22}, "shares_at_the_fermi_level_percent": {"Ru 4d": 84, "Al 3p": 9, "Si 3p": 2, "the rest": 5}, "states_at_the_fermi_level_per_eV_per_atom_of_its_element": {"Ru 4d": 1.04, "Al 3p": 0.15, "Si 3p": 0.099}}, "structure": {"cell": {"a": 2.954, "c": 11.905}, "sites": [["Ru", "2g", 0, 0, 0.1268], ["Ru", "2g", 0, 0, 0.3831], ["Al", "1c", 0.5, 0.5, 0], ["Al", "2h", 0.5, 0.5, 0.2505], ["Si", "1d", 0.5, 0.5, 0.5]], "relaxed_in": "r²SCAN", "starting_structure": "a calculated one from the Alexandria database"}, "ground_state": {"method": "r²SCAN", "program": "our DFT code", "energy_above_hull_meV_per_atom": 13, "magnetic_order": "none"}, "notes_on_the_results": {"notes": ["Within 1.5 eV of the Fermi level the density of states, per eV and atom and averaged over about 0.1 eV, is highest (1.43) at −1.10 eV. It stays above half of that from −2.48 to −0.18 eV, which reaches beyond those 1.5 eV. Within 1.5 eV of the Fermi level it is lowest (0.11) at +1.20 eV.", "The remaining notes are on the crystal's structure and ground state.", "The crystal lies 13 meV per atom above another structure of this formula, one built by analogy with a form of V₃Ru₄Si, in space group R-3m."]}, "run_times": {"this_property": ["Our DFT code, r²SCAN single point with density of states (8 atoms, 432 k-points, 2,904-point k-mesh for the density of states): 10 s on 16 vCPUs (AMD EPYC)."]}}